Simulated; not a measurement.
{"material": "AuCu₃ on diamond(001)", "family": "contacts to diamond", "design": {"semiconductor": "diamond", "face": "(001)", "contact": "AuCu3", "termination": null}, "name": "AuCu₃ on diamond(001)", "semiconductor": "diamond", "semiconductor_face": "(001)", "contact": "AuCu3", "contact_structure": "relaxed from COD 9013496", "contact_space_group": "Pm-3m", "spin": "none, so any magnetic order is left out", "terminating_element": null, "segregated_element": null, "method": "Periodic cells of alternating semiconductor and contact, each with two interfaces and its own orientation of the contact, which takes the strain. The learned potential PET-MAD chose each cell's endings and arrangement. Our DFT code then relaxed all but the semiconductor's middle in r²SCAN (PAW, 480 eV). A barrier joins r²SCAN's Fermi level to the bulk's HSE06 band edges through the electrostatic potential in that middle, with spin–orbit coupling in the valence edge. It and the interface energy are means of the cell's two interfaces. The interface energy is against the bulk semiconductor and the strained contact, whose strain energy is the learned potential's, at the chemical potentials given, which are in the middle of any range that is left free, and against the pure element for any added atoms. That with no reservoir has each cell at the potentials that favour it least, of those that the two crystals allow. A relaxation has settled once its forces are under 0.12 eV/Å and the next step promises under 0.03 eV, or once they are under 0.35 eV/Å and two steps have gained under 0.03 eV.", "check_against_measurements": {"summary": "This method failed its comparison with measurements on such contacts. Against published hole barriers of 38 contacts on bare or terminated diamond, it was 0.62 eV off (root mean square), and 0.31 eV too high on average. The difference between two contacts or terminations was 0.66 eV off, which ties with the 0.67 eV of predicting none. Compounds and interface energies are unchecked. That comparison came before terminated faces were made to keep their order, and a rerun of most of those cases was no better. The calculated gap is 5.30 eV, against a measured 5.47 (as quoted by Baumann and Nemanich, Journal of Applied Physics 83, 2072, 1998). So these values are this method's, and aren't known to be a real contact's.", "properties": {}}, "notes": ["with one cell, the barrier is that of the arrangement found, and another search could give a different one", "every interface is clean and at 0 K; the search lets the outer 3 to 4 Å of each crystal mix, which for a reactive metal can take up most or all of the contact, as that may be only 11 Å thick", "the search is short and can miss the lowest arrangement, and the barriers have no image lowering or band bending", "the k-mesh is shifted to leave out the zone's centre, so states at a band's very edge aren't sampled; a negative barrier means that the Fermi level lies in the band, and its size is rough", "VASP supplied the band edges' small steps from the k-mesh to the true extrema, and the spin–orbit shift"], "electron_barrier_eV": 4.17, "hole_barrier_eV": 1.12, "hse06_band_gap_eV": 5.3, "interface_energy_J_per_m2": 3.76, "interface_energy_with_no_reservoir_J_per_m2": 3.79, "values_are": "means over the cells", "cells_without_a_result": 0, "barrier_standard_error_eV": 0.14, "barrier_standard_error_is": "from the 0.14 eV by which such a contact's cells usually scatter", "chemical_potentials_against_the_elements_eV": {"C": 0.0, "Au": -0.08, "Cu": -0.03}, "cells": [{"contact_face": "(100)", "contact_strains_percent": [-4.7, -4.7], "area_angstrom2": 25.4, "formula": "C80Au6Cu22", "electron_barrier_eV": 4.17, "hole_barrier_eV": 1.12, "interface_energy_J_per_m2": 3.76, "k_mesh": [6, 6, 1], "largest_force_eV_per_angstrom": 0.277, "relaxation_settled": true, "thickest_mixed_layer_angstrom": 0.0, "contact_atoms": 28, "contact_atoms_over_3.6_angstrom_from_the_semiconductors": 20, "structure_from_the_learned_potential": {"lattice_angstrom": [[5.035, 0.0, 0.0], [0.0, 5.035, 0.0], [-1.262, 2.522, 31.838]], "species": ["Cu", "Cu", "Au", "Au", "Cu", "Cu", "Cu", "Cu", "C", "C", "C", "C", "C", "C", "C", "C", "C", "C", "C", "C", "C", "C", "C", "C", "C", "C", "C", "C", "C", "C", "C", "C", "C", "C", "C", "C", "C", "C", "C", "C", "C", "C", "C", "C", "C", "C", "C", "C", "C", "C", "C", "C", "C", "C", "C", "C", "C", "C", "C", "C", "C", "C", "C", "C", "C", "C", "C", "C", "C", "C", "C", "C", "C", "C", "C", "C", "C", "C", "C", "C", "C", "C", "C", "C", "C", "C", "C", "C", "Cu", "Cu", "Cu", "Cu", "Au", "Au", "Cu", "Cu", "Cu", "Cu", "Cu", "Cu", "Cu", "Au", "Cu", "Au", "Cu", "Cu", "Cu", "Cu"], "cartesian_positions_angstrom": [[3.757, 2.514, -12.428], [1.292, 5.032, -12.426], [1.229, 2.513, -12.41], [3.822, -0.004, -12.41], [2.522, 1.257, -10.484], [2.522, 3.775, -10.482], [0.005, 3.773, -10.333], [0.003, 1.255, -10.335], [1.407, 1.26, -8.878], [3.636, 1.252, -8.874], [1.409, 3.77, -8.871], [3.637, 3.777, -8.872], [1.302, 0.002, -8.031], [3.74, 2.515, -8.033], [1.305, 2.511, -8.028], [3.742, -0.003, -8.029], [0.004, 5.03, -7.146], [5.038, 2.515, -7.149], [2.524, 2.514, -7.075], [2.522, -0.008, -7.075], [0.003, 1.255, -6.252], [5.042, 3.772, -6.247], [2.526, 3.77, -6.205], [2.516, 1.255, -6.209], [1.261, 3.772, -5.335], [3.782, 1.262, -5.342], [3.789, 3.778, -5.341], [1.254, 1.254, -5.337], [3.78, 0.001, -4.453], [1.252, 2.512, -4.448], [3.781, 2.522, -4.452], [1.256, 5.032, -4.446], [2.518, 2.518, -3.561], [2.518, 0.0, -3.561], [0.0, 2.518, -3.561], [0.0, 0.0, -3.561], [2.518, 3.777, -2.67], [2.518, 1.259, -2.67], [0.0, 3.777, -2.67], [0.0, 1.259, -2.67], [3.777, 1.259, -1.78], [3.777, 3.777, -1.78], [1.259, 1.259, -1.78], [1.259, 3.777, -1.78], [3.777, 2.518, -0.89], [3.777, 5.036, -0.89], [1.259, 2.518, -0.89], [1.259, 5.036, -0.89], [0.0, 0.0, 0.0], [0.0, 2.518, 0.0], [2.518, 0.0, 0.0], [2.518, 2.518, 0.0], [0.0, 1.259, 0.89], [0.0, 3.777, 0.89], [2.518, 1.259, 0.89], [2.518, 3.777, 0.89], [1.259, 3.777, 1.78], [1.259, 1.259, 1.78], [3.777, 3.777, 1.78], [3.777, 1.259, 1.78], [1.259, 0.0, 2.67], [1.259, 2.518, 2.67], [3.777, 0.0, 2.67], [3.777, 2.518, 2.67], [2.518, 2.518, 3.561], [2.518, 0.0, 3.561], [5.036, 2.518, 3.561], [5.036, 0.0, 3.561], [-0.006, 3.773, 4.446], [2.522, 1.265, 4.453], [2.519, 3.777, 4.447], [-0.003, 1.252, 4.447], [1.261, 3.778, 5.324], [1.26, 1.258, 5.327], [3.77, 3.772, 5.354], [3.777, 1.256, 5.358], [1.258, 5.038, 6.192], [1.254, 2.518, 6.198], [3.768, 2.516, 6.257], [3.779, 5.033, 6.257], [0.027, 2.515, 7.149], [2.474, 2.525, 7.146], [0.041, 0.004, 7.141], [2.478, 5.039, 7.141], [0.133, 3.781, 7.981], [2.384, 1.263, 7.98], [0.134, 1.253, 7.985], [2.386, 3.783, 7.984], [3.778, 3.78, 9.45], [3.777, 1.262, 9.45], [1.26, 1.26, 9.585], [1.26, 3.778, 9.585], [2.556, 2.517, 11.519], [5.005, 5.033, 11.519], [2.497, -0.0, 11.532], [0.028, 2.516, 11.532], [1.262, 1.258, 13.494], [1.262, 3.775, 13.494], [3.779, 3.776, 13.502], [3.78, 1.257, 13.502], [2.524, -0.002, 15.473], [0.009, -0.001, 15.472], [0.003, 2.517, 15.473], [2.519, 2.516, 15.473], [1.262, 1.258, 17.451], [1.262, 3.775, 17.451], [3.779, 3.778, 17.443], [3.781, 1.259, 17.443]]}, "structure_relaxed_in_r2scan": {"lattice_angstrom": [[5.035, 0.0, 0.0], [0.0, 5.035, 0.0], [-1.263, 2.519, 31.768]], "species": ["Cu", "Cu", "Au", "Au", "Cu", "Cu", "Cu", "Cu", "C", "C", "C", "C", "C", "C", "C", "C", "C", "C", "C", "C", "C", "C", "C", "C", "C", "C", "C", "C", "C", "C", "C", "C", "C", "C", "C", "C", "C", "C", "C", "C", "C", "C", "C", "C", "C", "C", "C", "C", "C", "C", "C", "C", "C", "C", "C", "C", "C", "C", "C", "C", "C", "C", "C", "C", "C", "C", "C", "C", "C", "C", "C", "C", "C", "C", "C", "C", "C", "C", "C", "C", "C", "C", "C", "C", "C", "C", "C", "C", "Cu", "Cu", "Cu", "Cu", "Au", "Au", "Cu", "Cu", "Cu", "Cu", "Cu", "Cu", "Cu", "Au", "Cu", "Au", "Cu", "Cu", "Cu", "Cu"], "cartesian_positions_angstrom": [[3.769, 2.517, -12.383], [1.275, 5.035, -12.383], [1.252, 2.517, -12.38], [3.792, -0.001, -12.38], [2.522, 1.258, -10.381], [2.521, 3.776, -10.381], [0.004, 3.776, -10.368], [0.004, 1.258, -10.368], [1.264, 1.257, -8.866], [3.779, 1.257, -8.867], [1.264, 3.777, -8.867], [3.778, 3.778, -8.867], [1.262, -0.001, -8.029], [3.776, 2.518, -8.033], [1.265, 2.517, -8.034], [3.78, -0.0, -8.031], [0.004, 5.045, -7.112], [5.038, 2.518, -7.122], [2.522, 2.515, -7.114], [2.521, 0.004, -7.114], [0.002, 1.268, -6.227], [5.039, 3.778, -6.24], [2.519, 3.778, -6.235], [2.52, 1.259, -6.226], [1.26, 3.78, -5.344], [3.779, 1.26, -5.334], [3.78, 3.779, -5.346], [1.261, 1.26, -5.333], [3.776, -0.003, -4.449], [1.258, 2.525, -4.451], [3.777, 2.524, -4.451], [1.259, 5.033, -4.45], [2.518, 2.518, -3.561], [2.518, 0.0, -3.561], [0.0, 2.518, -3.561], [0.0, 0.0, -3.561], [2.518, 3.777, -2.67], [2.518, 1.259, -2.67], [0.0, 3.777, -2.67], [0.0, 1.259, -2.67], [3.777, 1.259, -1.78], [3.777, 3.777, -1.78], [1.259, 1.259, -1.78], [1.259, 3.777, -1.78], [3.777, 2.518, -0.89], [3.777, 5.036, -0.89], [1.259, 2.518, -0.89], [1.259, 5.036, -0.89], [0.0, 0.0, 0.0], [0.0, 2.518, 0.0], [2.518, 0.0, 0.0], [2.518, 2.518, 0.0], [0.0, 1.259, 0.89], [0.0, 3.777, 0.89], [2.518, 1.259, 0.89], [2.518, 3.777, 0.89], [1.259, 3.777, 1.78], [1.259, 1.259, 1.78], [3.777, 3.777, 1.78], [3.777, 1.259, 1.78], [1.259, 0.0, 2.67], [1.259, 2.518, 2.67], [3.777, 0.0, 2.67], [3.777, 2.518, 2.67], [2.518, 2.518, 3.561], [2.518, 0.0, 3.561], [5.036, 2.518, 3.561], [5.036, 0.0, 3.561], [-0.003, 3.776, 4.452], [2.522, 1.258, 4.451], [2.52, 3.777, 4.449], [-0.004, 1.26, 4.449], [1.26, 3.778, 5.339], [1.258, 1.26, 5.337], [3.775, 3.78, 5.347], [3.778, 1.262, 5.348], [1.256, 5.037, 6.222], [1.261, 2.518, 6.221], [3.781, 2.521, 6.231], [3.772, 5.038, 6.229], [0.008, 2.519, 7.141], [2.516, 2.52, 7.142], [-0.002, 0.003, 7.142], [2.512, 5.036, 7.141], [-0.0, 3.78, 7.977], [2.516, 1.261, 7.976], [0.0, 1.26, 7.977], [2.516, 3.777, 7.978], [3.776, 3.778, 9.479], [3.776, 1.26, 9.479], [1.258, 1.26, 9.489], [1.258, 3.778, 9.489], [2.527, 2.518, 11.49], [5.026, 5.035, 11.49], [2.508, 0.0, 11.493], [0.01, 2.518, 11.493], [1.259, 1.259, 13.465], [1.259, 3.777, 13.465], [3.776, 3.777, 13.468], [3.776, 1.259, 13.467], [2.518, -0.0, 15.439], [0.001, 0.0, 15.439], [0.0, 2.518, 15.439], [2.517, 2.518, 15.439], [1.259, 1.259, 17.414], [1.259, 3.776, 17.414], [3.776, 3.777, 17.411], [3.777, 1.259, 17.411]]}}], "run_times": ["structure search with the learned potential PET-MAD, 4 runs (108 to 263 atoms): 483 to 2,052 s each on 16 vCPUs (AMD EPYC, Intel Xeon).", "r²SCAN relaxation in our DFT code (108 atoms): 416 s on 16 vCPUs (AMD EPYC).", "r²SCAN single point in our DFT code (108 atoms): 200 s on 16 vCPUs (AMD EPYC)."]}